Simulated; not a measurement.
{"film": "amorphous In–Sc oxide (In:Sc = 5:1)", "defect": "an oxygen vacancy", "series": "Oxygen vacancies in amorphous In–Sc oxide (In:Sc = 5:1), from site to site", "method": "Plane-wave PAW DFT in our DFT code, at the one k-point (¼, ¼, ¼) and at the film's own fixed lattice. r²SCAN found the structures, with the middle of a smooth cutoff at 330 eV in the searches and then at 540 eV. HSE06, DD-PBE0 and HISS are single points at those structures, at 510 eV. DD-PBE0 has 1/ε∞ = 0.246 of exact exchange, by the film's calculated ε∞, and HISS is a double range-separated hybrid. An even number of electrons was relaxed without spin, and then tested for a lower magnetic state in r²SCAN, but in the hybrids only at saddles with a narrow gap. \"HSE06, relaxed\" is no single point, but has each structure converged again in HSE06. At each charge DFT relaxed starting structures about the site, and for a full shell that stayed there a learned potential proposed more. The lowest form at the site was taken, which needn't be the lowest in the cell. Where hops were searched, it then settled, step by step, into any lower minimum that it reaches with its electrons kept, either over less than 0.2 eV or, if that minimum is no hop away, by a way no higher than its lowest hop. Values are for the settled form unless they say otherwise. A vacancy lies at that O site of the perfect film which is left over when all O are matched to those by the least movement, so it can move while trapped electrons stay on some of the same metals. An ionised one often settles at another site, and its main level then includes that move. Annealing, which wasn't done, would let an ionised one find lower sites and the glass close up further about it, and so raise its levels. Where no other start held two electrons, some moved metals or an O by 1 to 3 Å to make room for them, and how fast such a form arises is unknown. A formation energy has the Fermi level at the conduction edge, counts O from ½O₂ and H from ½H₂ at rest, and has Kumagai and Oba's correction for a charge's images. A level (q/q′) is the Fermi level at which those charges tie. Levels are counted from the same method's conduction edge in the perfect cell, with its atoms at rest, so a negative one is in the gap and a positive one in the band. That edge is at Γ, from a 2×2×2 mesh. Electrons that spread over more than a quarter of the atoms are the band's, and give no value. Atoms' shares and charges, lengths and harmonic wavenumbers are r²SCAN's. A free energy adds the ideal gas and three modes for each atom that comes or goes, and no other change in the film's vibrations or edges. To see whether the glass itself had relaxed, each full shell's form was undone, with any missing O put back in the best of up to 25 holes. A form one hop away wasn't, and may include such a gain. It's the end of one of the lowest few hops, and others may end lower. A metal counts as bonded to O and to H within 2.65 and 2.45 Å for In and 2.7 and 2.5 Å for Sc. A bond to O is broken or made if it passes that by 0.15 Å on both sides. Coordinates are in Å from the O, the vacant site, the H or the middle of two H.", "film's_making": "The film is modelled by 6 cubic and periodic cells of 150 atoms, with no surface and no hydrogen of their own. They're fully oxidised (In at +3, Sc at +3), so no cation dopes them, and they have no carriers. A learned potential cooled each from a melt, at 30 K/ps from 1,900 to 700 K, at no pressure. Its cations began mixed at random, and cells so small can't show whether they would separate. 2 more of this film's cells were dropped for beginning to crystallise. r²SCAN relaxed the cells to zero pressure, though a cube keeps a shear stress, mostly of 1 to 2 GPa, and aged them: it put a vacancy (neutral, and +2) or a proton at each O, or a hydride beside each metal atom, relaxed, undid that and relaxed again, and kept forms that were over 0.04 eV lower with no O–O or metal–metal bond. A wider search can still find lower ones. A sputtered or ALD film isn't made so, and its structure may differ.", "known_errors": "A random sample of defects was repeated, across some tens of amorphous oxides of In or Sn with various other cations. At the same structures, 34 r²SCAN levels differed in VASP by 0.03 eV, and 70 formation energies by 0.05 (root mean squares; 2 and 4% of the gap). From each method's conduction edge, 136 levels lay on average 0.53 eV higher in r²SCAN than in the RPA with G₀W₀'s edge, and 0.38 higher in HSE06 (20 and 14% of G₀W₀'s gap). DD-PBE0's and HISS's differed from the RPA's by 2 and 4% of it (root mean squares), though their gaps are 19 and 23% wider. None of those was a one-electron level, or that of a hydroxyl's own search. The following tests are of the same methods in amorphous In–Ga–Zn oxides, and not in this film. At 34 sites r²SCAN's search was repeated with twice the effort and another seed. Of their 60 forms, 49 kept their energy within 0.05 eV. Seven came out lower, by up to 0.4 eV (about 30% of r²SCAN's gap), and four higher, by up to 0.75. Forms in five compositions were relaxed again in cells eight times as large, in r²SCAN at the lower cutoff and with no new search. Some bare vacancies then gave their electrons to the band, and fell by 0.4 to 1.5 eV (30% of r²SCAN's gap or more), so the small cell can hold forms that a film wouldn't. They were all three neutral ones whose filled level lay within 0.3 eV of the conduction edge, three of 13 from there to 0.7, and seven of nine at +1 within 0.6, but none of 13 deeper forms. With electrons kept at the defect, 39 levels moved by 0.05 eV (root mean square; 4% of that gap), and 81 formation energies by 0.06, but 20 others, in which more than five atoms move over 0.5 Å, by 0.18 (15%). Where the ionised vacancy barely stays at its site, how far it settles depends on the search. ", "lab_check": "Nothing that this method gives for defects in this film has been checked against measurements. Against six measured amorphous oxides with Sn or Mg, HSE06's gaps were on average 31% too narrow, and HISS's and DD-PBE0's 12 and 15% off (root mean squares). What follows is of the same method in oxides of In, Ga and Zn alone. We found no measured thermodynamic level or formation energy of this defect in an amorphous film, so those and their trends with composition are unchecked. In crystalline ZnO, each method makes the vacancy deep, with no stable +1 charge, as is observed. Its filled level's depth there was 32% (1.0 eV) less than its absorption peak's energy in HSE06, which misses our bar of 0.8 eV, and 9 to 11% less in DD-PBE0 and HISS. With no bar set, 53 neutral vacancies' filled levels in amorphous InGaZnO₄ were compared with the mean optical depths of states in two sorts of transistor, which were put down to vacancies only by comparison with DFT. On average HSE06's were 17 and 31% too shallow, DD-PBE0's 36 and 13% too deep, and HISS's within 15%. HSE06's gap of amorphous InGaZnO₄ is 21% under measured ones, and DD-PBE0's and HISS's are 8 to 9% over.", "cell": {"atoms": "In50 Sc10 O90", "side_Å": 12.54, "film's_density_g/cm³": 6.45}, "site": "cell 3, site 141 (InSc3), an O that was chosen at random, apart from its cell's others, but its defect then led to a lower form of the cell, in which it needn't be a typical one", "that_O_in_the_perfect_film": {"its_metals_(and_how_many_O_each_has)": "Sc at 2.07 Å (6 O), Sc at 2.10 Å (6 O), In at 2.15 Å (5 O), Sc at 2.32 Å (6 O)", "Bader_charge_e": -1.36, "electron's_potential_energy_over_the_mean_at_O_eV": 0.39, "atoms_within_3.5_Å_xyz": "O 0.00 0.00 0.00; Sc -0.04 -2.03 -0.39; Sc -0.63 0.81 -1.83; In -0.06 -0.24 2.14; Sc 2.28 0.29 -0.36; O 1.32 0.76 -2.07; O 2.12 -1.72 -0.24; O -0.63 -1.38 -2.38; O -0.22 -2.34 1.64; O -0.04 1.81 2.34; O -0.83 2.84 -0.92; O 2.25 2.08 0.58; O 1.97 -0.25 2.42; O -3.08 -0.02 0.89; In 0.41 3.12 0.73"}, "cell's_gap_eV": {"r²SCAN": 1.68, "HSE06": 2.59, "DD-PBE0": 3.25, "HISS": 3.47, "HSE06, relaxed": 2.64}, "calculated_static_permittivity_in_the_correction": 18.0, "charges": [{"charge": "+2", "starting_structures": "28, of which 4 went to another place or bonding", "film's_change": {"furthest_move": "In by 0.71 Å", "move_over_0.5_Å": "2 In and 2 O", "bonds_broken": "6 In–O and 1 Sc–O", "bonds_made": "6 In–O"}, "atoms_within_3.5_Å_xyz": "Sc -0.02 -2.17 -0.53; O 1.30 0.90 -1.82; Sc -0.67 0.93 -2.22; In 0.05 -0.42 2.53; O 2.03 -1.58 -0.28; O -0.51 -1.18 -2.30; O -0.08 -2.19 1.45; O -0.11 1.59 2.11; Sc 2.66 0.34 -0.43; In 0.50 3.00 0.59; O -3.01 -0.09 0.90; O -0.67 2.87 -1.12; O 2.35 2.01 0.62; O 2.05 -0.29 2.81", "formation_energy_eV": {"r²SCAN": 3.08, "HSE06": 3.2, "DD-PBE0": 3.8, "HISS": 4.33, "HSE06, relaxed": 3.28}, "of_which_the_images'_correction_in_r²SCAN_eV": 0.24, "a_lower_form_one_hop_away": {"hop": "the vacancy moves", "barrier_in_r²SCAN_eV": 0.28, "formation_energy_eV": {"r²SCAN": 2.1, "HSE06": 2.28, "DD-PBE0": 2.88, "HISS": 3.49, "HSE06, relaxed": 2.37}}, "to_add_for_a_free_energy_eV": {"for its O, against 0.2 bar of O₂": {"100 °C": -0.39}}}, {"charge": "+1", "starting_structures": "1, of which 1 gave electrons to the conduction band", "no_form": "r²SCAN found none here, and the hybrids weren't tried."}, {"charge": "0", "starting_structures": "53, of which 46 gave electrons to the conduction band, 6 went to another place or bonding and 1 trapped their charge elsewhere in the film", "no_form": "r²SCAN found none here, and the hybrids weren't tried."}], "level_(+2/0)_from_the_conduction_edge_eV": "None was found: in r²SCAN no starting structure in the lower cell held further electrons at the defect while that stayed at its site, so there it's a shallow donor.", "notes": ["Adding this defect and undoing it lowered the cell by 0.08 eV in r²SCAN, so the search began again from the lower cell, in which the chosen O may have moved, and all values are counted from that.", "At charge +2, the film doesn't go back once the defect is undone, but in r²SCAN stays 0.06 eV over where it began."], "note_on_the_runs": "A run of rough relaxations has up to four, with the time of all and the steps of the longest.", "run_times": ["rough r²SCAN relaxations of a search, in our DFT code, 61 runs (149 to 150 atoms): 44 to 1,770 s each on 4 vCPUs (AMD EPYC, Intel Xeon).", "relaxations with a learned potential, and not DFT, 2 runs (149 atoms): 6 to 9 s each on one shared H100.", "r²SCAN relaxation and single point, in our DFT code, 4 runs (149 to 150 atoms): 187 to 318 s each on 8 vCPUs (AMD EPYC).", "single points in HSE06, DD-PBE0, HISS, with the search for lower states, in our DFT code, 2 runs (149 to 150 atoms): 42 to 49 s each on one H100.", "HSE06 relaxation and single point, in our DFT code, 2 runs (149 to 150 atoms): 23 to 36 s each on one H100.", "the molecule O₂ in each method, in our DFT code (2 atoms): 246 s on 8 vCPUs (AMD EPYC).", "r²SCAN force constants by finite differences, in our DFT code (150 atoms): 189 s on 8 vCPUs (AMD EPYC).", "single points in r²SCAN, HSE06, DD-PBE0, HISS, with the search for lower states, in our DFT code (150 atoms): 114 s on one H100.", "single points in HSE06, with the search for lower states, in our DFT code (150 atoms): 35 s on one H100."]}